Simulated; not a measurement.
{"material": "AlN with Mg on 25% of the cation sites and Hf on 25% of the cation sites, with the dopants filling adjacent basal planes in turn, stress-free", "series": ["AlN with 12 Mg on cation sites and 12 Hf on cation sites, in a cell of 48 formula units, stress-free: the dopants' arrangement changes", "AlN with n Mg on cation sites and n Hf on cation sites, in a cell of 48 formula units, with the dopants filling adjacent basal planes in turn, stress-free: the number n changes"], "method": "Plane-wave PAW DFT in our DFT code, with static nuclei, in a neutral periodic cell of 48 formula units, Al24Mg12Hf12N48. Structures were searched with the learned potential PET-MAD, which also proposed the steps, and relaxed on r²SCAN+rVV10's forces at the k-point (¼, ¼, ¼). Values in r²SCAN, PBEsol and LDA are each relaxed again in that functional, on its own lattice, and HSE06's are single points on the r²SCAN+rVV10 structures. Energies, gaps and charges are taken on four k-points that include Γ, after a search for lower electronic states, which also tries spin in the main method, and in the others if the gap is narrow. A gap is between the last filled and the first empty level there, a defect's included. The smooth cutoff is centred at 570 eV, or 510 eV in HSE06. The cell's size and c/a are free, and it keeps its hexagonal shape. Coordinations are Hoppe's effective ones, with their weighted bond lengths. The dopants' and vacancies' sites aren't searched again in the reversed state, so it can differ in energy. Uniform reversal is a climbing elastic band on which the columns of atoms along c are held in step. The atoms are otherwise free. A barrier is its top over the starting state. That top wasn't tested for a second unstable direction, so a lower way may lie beside it. The polarisation is half the charge that a reversal moves along c, by Berry phases. Those phases, and the images' and the reversed state's energies, are at (¼, ¼, ¼). The steepest slope is the field along c at which the band's own path would run downhill throughout. Nothing is relaxed in a field, so it only estimates the intrinsic coercive field. Real films switch by nuclei and moving walls, at lower fields. The free path holds no atoms, and its barrier depends on the cell's size. It was searched with PET-MAD, on which its way between the saddles rests. The other methods have only the saddle that is highest in the main one.", "known_errors": ["The checks against measurements give mean differences, for r²SCAN+rVV10 unless another method is named. Our marks were set beforehand. A value's is in brackets, and changes between compositions or stresses have to be within 50% of their size, with 80% going the right way.", "The polarisation, against the remanent one of AlScN, AlBN, AlYN, AlGdN, GaScN and ZnMgO films: 7% off on 15 values (mark 10%); the changes are 37% off; 6 of 6 go the right way. This met our marks.", "The steepest slope of a uniform reversal's energy against its polarisation, in stress-free cells, against alloy films' coercive fields: 4.0 times as large on 9 values (mark 50%). This missed our marks. In clamped AlScN it's 6 times. Films switch by nuclei and moving walls.", "That slope's relative changes, against those of coercive fields: the changes are 39% off; 12 of 14 go the right way. This met our marks.", "Barriers have no measured values. Other dopants weren't checked, nor the effects of vacancies.", "VASP's r²SCAN+rVV10 differs by 1% on 6 barriers (of 228 meV per formula unit on average).", "In undoped crystals, on 24 barriers (of 409 meV per formula unit on average), the differences from the RPA are 3% for r²SCAN+rVV10, 4% for r²SCAN, 8% for PBEsol, 4% for LDA and 2% for HSE06.", "The free path is searched twice, the second time harder, and the lower sound one is kept. ", "Our DFT code warns that the Berry phases' mesh is coarse, but 2×2×4 k-points changed 7 polarisations by 0.2% at most.", "Another quasi-random arrangement of the dopants changed 12 uniform barriers by 4% on average, and 19 meV per formula unit at most."], "starting_state": {"r²SCAN+rVV10": {"a_A": 3.264, "c_A": 5.229, "c_over_a": 1.602, "mean_u": 0.3812, "least_and_most_buckling_of_a_column_A": [0.59, 0.65], "volume_per_cation_site_A3": 24.12, "by_element": {"Mg": {"coordination": 3.9, "bond_A": 2.041, "bader_charge_e": 1.69}, "Hf": {"coordination": 3.9, "bond_A": 2.019, "bader_charge_e": 2.27}, "Al": {"coordination": 3.9, "bond_A": 1.933, "bader_charge_e": 2.49}, "N": {"coordination": 3.9, "bond_A": 1.979, "bader_charge_e": -2.23}}}, "gap_eV": {"r²SCAN+rVV10": 2.31, "HSE06": 3.06}}, "uniform_reversal": {"by the layered hexagonal structure": {"motion": "Each buckled layer flattens, and buckles the other way.", "barrier_meV_per_formula_unit": {"r²SCAN+rVV10": 51.2, "r²SCAN": 57.4, "HSE06": 47.8}, "polarisation_uC_per_cm2": {"r²SCAN+rVV10": 118.7, "r²SCAN": 118.6, "PBEsol": 117.8, "LDA": 119.7}, "steepest_slope_as_a_field_there_and_back_MV_per_cm": {"r²SCAN+rVV10": [11.6, 11.6], "r²SCAN": [12.4, 12.4], "PBEsol": [9.5, 9.5], "LDA": [9.2, 9.2]}, "reversed_state's_energy_meV_per_formula_unit": {"r²SCAN+rVV10": 0.0, "r²SCAN": 0.0, "PBEsol": 0.0, "LDA": 0.0}, "r²SCAN+rVV10": {"anions'_mean_travel_against_the_cations_A": 1.243, "effective_charge_of_an_anion_over_that_travel_e": -2.88, "images": {"charge_switched_uC_per_cm2": [0.0, 8.5, 20.7, 51.5, 74.3, 96.7, 119.0, 141.1, 163.5, 186.2, 202.0, 216.8, 228.9, 237.5], "energy_meV_per_formula_unit": [0.0, 10.6, 31.2, 46.5, 50.9, 44.0, 26.0, 10.5, 26.3, 44.1, 50.9, 46.5, 31.2, 10.6, 0.0], "largest_force_left_eV_per_A": 0.06}}, "top": {"r²SCAN+rVV10": {"a_A": 3.414, "c_A": 4.644, "c_over_a": 1.36, "mean_u": 0.565, "least_and_most_buckling_of_a_column_A": [-0.32, -0.29], "volume_per_cation_site_A3": 23.44, "by_element": {"Mg": {"coordination": 3.9, "bond_A": 2.037, "bader_charge_e": 1.7}, "Hf": {"coordination": 4.2, "bond_A": 2.045, "bader_charge_e": 2.33}, "Al": {"coordination": 4.1, "bond_A": 1.963, "bader_charge_e": 2.49}, "N": {"coordination": 4.1, "bond_A": 2.001, "bader_charge_e": -2.25}}}, "gap_eV": {"r²SCAN+rVV10": 2.85, "HSE06": 3.53}}}}, "lowest_free_path_found": {"search": "PET-MAD relaxed 10 paths, towards 1 reversed state. The one that was kept, by its r²SCAN+rVV10 top, began as the route by the layered hexagonal structure, taken as a moving front. It has 2 high summits in PET-MAD, of which r²SCAN+rVV10 refined 2.", "barrier_meV_per_formula_unit": {"r²SCAN+rVV10": 47.9, "r²SCAN": 53.8, "PBEsol": 35.8, "LDA": 33.2, "HSE06": 44.4}, "note": "Its columns are in step at its top, as at a saddle of uniform reversal, though a single atom can lead the motion there. That top is lower than the bands above found.", "r²SCAN+rVV10": {"barrier_eV_per_cell": 2.3, "columns_at_the_top": {"under a fifth of the way": 3, "on their way": 21, "over four fifths of the way": 0}}, "top": {"r²SCAN+rVV10": {"a_A": 3.41, "c_A": 4.664, "c_over_a": 1.368, "mean_u": 0.4337, "least_and_most_buckling_of_a_column_A": [0.22, 0.36], "volume_per_cation_site_A3": 23.48, "by_element": {"Mg": {"coordination": 3.9, "bond_A": 2.036, "bader_charge_e": 1.7}, "Hf": {"coordination": 4.2, "bond_A": 2.043, "bader_charge_e": 2.33}, "Al": {"coordination": 4.1, "bond_A": 1.961, "bader_charge_e": 2.49}, "N": {"coordination": 4.0, "bond_A": 2.0, "bader_charge_e": -2.25}}}, "gap_eV": {"r²SCAN+rVV10": 2.83, "HSE06": 3.52}}}, "changes": {"from": "AlN with Mg on 25% of the cation sites and Hf on 25% of the cation sites, stress-free", "the barrier to uniform reversal by the layered hexagonal structure, in meV per formula unit": {"r²SCAN+rVV10": 13.9, "r²SCAN": 11.8, "HSE06": 9.8, "methods_agree_on_the_sign": "yes"}, "the barrier on the lowest free path found, in meV per formula unit": {"methods_agree_on_the_sign": "yes among these, but there is no value in PBEsol and LDA", "note": "The other case's record lists a doubt on this. The two paths differ in kind, as only one has its rows in step at its top."}, "the polarisation that reverses by the layered hexagonal structure, in μC/cm²": {"r²SCAN+rVV10": 17.6, "r²SCAN": 16.0, "PBEsol": 19.8, "LDA": 22.9, "methods_agree_on_the_sign": "yes"}}, "r²SCAN+rVV10_structure_at_the_top_by_the_layered_hexagonal_structure": {"cell_A": [[10.242, 0.0, 0.0], [0.0, 11.827, 0.0], [0.0, 0.0, 9.288]], "fractional_positions": {"Mg": "0.0015 0.9986 0.9566; 0.1702 0.2531 0.9389; 0.0036 0.1592 0.1931; 0.1592 0.9222 0.2208; 0.4992 0.2483 0.9404; 0.4939 0.4149 0.1978; 0.3319 0.4981 0.9408; 0.3351 0.6588 0.2127; 0.6673 0.0008 0.9317; 0.8315 0.7499 0.9340; 0.6718 0.6701 0.2204; 0.8345 0.9172 0.1744", "Hf": "0.1710 0.4166 0.2239; 0.0018 0.5002 0.9403; 0.1662 0.7514 0.9655; 0.9917 0.6758 0.2323; 0.3351 0.0046 0.9486; 0.3313 0.1707 0.2250; 0.5026 0.7506 0.9601; 0.5053 0.9161 0.2301; 0.8315 0.2456 0.9400; 0.6684 0.1625 0.2245; 0.8328 0.4135 0.2360; 0.6645 0.4992 0.9609", "Al": "0.9909 0.9992 0.4486; 0.1577 0.2451 0.4717; 0.0140 0.1560 0.7076; 0.1746 0.4136 0.6855; 0.0051 0.5024 0.4704; 0.1783 0.7533 0.4399; 0.0021 0.6730 0.6803; 0.1624 0.9150 0.6889; 0.3279 0.9963 0.4591; 0.5019 0.2570 0.4706; 0.3352 0.1681 0.6855; 0.4986 0.4173 0.7046; 0.3396 0.5022 0.4673; 0.4959 0.7428 0.4449; 0.3309 0.6675 0.6951; 0.4997 0.9155 0.6823; 0.6779 0.9977 0.4797; 0.8398 0.2416 0.4697; 0.6564 0.1670 0.6859; 0.8241 0.4191 0.6790; 0.6525 0.5044 0.4445; 0.8243 0.7630 0.4725; 0.6679 0.6651 0.6895; 0.8444 0.9186 0.7215", "N": "0.9921 0.9997 0.2467; 0.1599 0.2493 0.2631; 0.9976 0.1647 0.5055; 0.1637 0.4164 0.4819; 0.0130 0.9978 0.7249; 0.1752 0.2519 0.7111; 0.0009 0.1705 0.9614; 0.1635 0.4199 0.9937; 0.0001 0.5028 0.2590; 0.1689 0.7508 0.2357; 0.0136 0.6666 0.4784; 0.1701 0.9118 0.4849; 0.9988 0.4988 0.7146; 0.1633 0.7486 0.7360; 0.9943 0.6635 0.9992; 0.1744 0.9181 0.9879; 0.3340 0.0014 0.2501; 0.5017 0.2519 0.2634; 0.3316 0.1628 0.4800; 0.5038 0.4203 0.4997; 0.3352 0.9999 0.7209; 0.4965 0.2491 0.7097; 0.3325 0.1696 0.9970; 0.4984 0.4158 0.9684; 0.3358 0.4960 0.2626; 0.4991 0.7473 0.2392; 0.3339 0.6699 0.4898; 0.4940 0.9093 0.4784; 0.3301 0.5017 0.7114; 0.5008 0.7526 0.7324; 0.3341 0.6651 0.9799; 0.5018 0.9205 0.9993; 0.6741 0.9967 0.2691; 0.8396 0.2454 0.2557; 0.6699 0.1699 0.4811; 0.8313 0.4205 0.4778; 0.6522 0.0063 0.7058; 0.8199 0.2576 0.7171; 0.6664 0.1647 0.9964; 0.8392 0.4136 0.0018; 0.6637 0.4976 0.2380; 0.8293 0.7599 0.2684; 0.6561 0.6637 0.4869; 0.8360 0.9202 0.5176; 0.6716 0.5012 0.7327; 0.8354 0.7391 0.7049; 0.6687 0.6659 0.9873; 0.8314 0.9151 0.9473"}}, "run_times": ["one route's r²SCAN+rVV10 relaxations and elastic bands in our DFT code, with starts and steps from PET-MAD (96 atoms): 1,025 s on 8 vCPUs (AMD EPYC 9755).", "a search for paths with PET-MAD, and its r²SCAN+rVV10 saddles in our DFT code, 2 runs (96 atoms): 2,790 to 7,391 s each on 16 vCPUs (AMD EPYC 9755).", "r²SCAN+rVV10 single points in our DFT code, with a search for lower electronic states and Bader charges (96 atoms): 814 s on 8 vCPUs (AMD EPYC 9755).", "the phases, bands and saddle relaxed again in r²SCAN, in our DFT code, with steps from PET-MAD (96 atoms): 875 s on 8 vCPUs (AMD EPYC 9755).", "r²SCAN single points in our DFT code, with a search for lower electronic states (96 atoms): 446 s on 8 vCPUs (AMD EPYC 9755).", "the phases, bands and saddle relaxed again in PBEsol, in our DFT code, with steps from PET-MAD (96 atoms): 713 s on 8 vCPUs (AMD EPYC 9755).", "PBEsol single points in our DFT code, with a search for lower electronic states (96 atoms): 100 s on 8 vCPUs (AMD EPYC 9755).", "the phases, bands and saddle relaxed again in LDA, in our DFT code, with steps from PET-MAD (96 atoms): 602 s on 8 vCPUs (AMD EPYC 9755).", "LDA single points in our DFT code, with a search for lower electronic states (96 atoms): 94 s on 8 vCPUs (AMD EPYC 9755).", "HSE06 single points in our DFT code, with a search for lower electronic states (96 atoms): 45 s on one H100.", "r²SCAN+rVV10 single points in our DFT code, with a search for lower electronic states and Berry phases (96 atoms): 729 s on 8 vCPUs (AMD EPYC 9755).", "r²SCAN single points in our DFT code, with a search for lower electronic states and Berry phases (96 atoms): 625 s on 8 vCPUs (AMD EPYC 9755).", "PBEsol single points in our DFT code, with a search for lower electronic states and Berry phases (96 atoms): 203 s on 8 vCPUs (AMD EPYC 9755).", "LDA single points in our DFT code, with a search for lower electronic states and Berry phases (96 atoms): 172 s on 8 vCPUs (AMD EPYC 9755)."]}